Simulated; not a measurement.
{"formula": "Ba5Ga6H2", "space_group": "P-3c1", "property": "refractive index and optical absorption", "method": {"name": "r²SCAN by independent particles, moved to HSE06's gap, without excitons, local fields, phonons or spin–orbit coupling", "program": "dft", "known_error": "In our tests on 54 crystals with direct gaps over 1.2 eV, it missed the refractive index measured below the gap by 3% on average, while Abbe numbers were about a quarter too high, and absorption near the edge was often only half the measured."}, "notes": ["Coordinates of k are in the reciprocal axes of the conventional cell."], "structure": {"cell": {"a": 7.78, "c": 14.472}, "sites": [["Ba", "4d", "1/3", "2/3", 0.018], ["Ba", "6f", 0.3528, 0, 0.25], ["Ga", "12g", 0.0167, 0.2066, 0.9237], ["H", "4d", "1/3", "2/3", 0.2034]], "relaxed_in": "r²SCAN", "starting_structure": "a calculated one from the Materials Project"}, "values": {"refractive_index_at_long_wavelengths": 3.79, "electronic_permittivity": 14.4, "refractive_index_at_589_nm": 4.19, "birefringence_at_long_wavelengths": 0.073, "birefringence_at_589_nm": 0.003, "abbe_number": null, "onset_of_direct_absorption_at_1_per_μm_eV": 1.21, "onset_above_band_gap_eV": 0.42, "onset_of_direct_absorption_at_10_per_μm_eV": 1.26, "direct_absorption_at_589_nm_per_μm": 49, "efficiency_of_an_ideal_solar_cell_0.5_μm_thick_by_direct_absorption_percent": 18.4}, "ground_state": {"method": "r²SCAN", "program": "dft", "energy_above_hull_meV_per_atom": 0, "magnetic_order": "none"}, "notes_on_the_results": {"notes": ["Every transition is moved up by 0.17 eV, which makes the least direct gap 0.96 eV, as in HSE06. The band gap in HSE06 is 0.78 eV, and without phonons nothing is absorbed between the two.", "The transition across r²SCAN's least direct gap, at a point near k = (0.14, 0, 0), is forbidden or nearly so: its Kane energy 2|p|²/m is under 0.01 eV. The first transition at that point whose mean Kane energy is 1 eV or more lies 0.90 eV higher.", "The polarisations' onsets lie close together: their spread, from where one reaches 1 per μm to where all do, is 0.01 eV.", "Up to 8 eV, the mean ε₂, smoothed by 0.1 eV, has a peak of 20 at 2.8 eV.", "Light of 589 nm lies above the direct gap, so the index there is the real part of a complex one, which we haven't tested and which can change fast with the wavelength. The mean index doesn't rise from 656 nm to 486, where it is 4.51 and 3.55, so it has no Abbe number.", "Sunlight (AM1.5G) offers 55.6 mA/cm² above the band gap of 0.78 eV, of which a film 500 nm thick on a mirror, with no reflection at its front, absorbs 40.4 by direct transitions. With only the radiative loss of a perfect absorber with that gap, a film's efficiency would be 18.4%.", "The onsets share the error of HSE06's gap. In our tests on 27 semiconductors to which it gave under 1 eV, HSE06 missed the measured gap by 0.2 eV on average.", "The remaining notes are on the crystal's structure and ground state.", "The crystal's relaxation began in space group P3c1 with 26 atoms in the primitive cell, and ended within 0.03 Å of the higher symmetry of space group P-3c1.", "At its size, the gap in r²SCAN is typically 20 to 40% too narrow, by our tests, and can be under half the real one."]}, "run_times": {"this_property": ["HSE06 single point with band energies (26 atoms, 36 k-points, bands at 6 k-points): 85 s on 32 vCPUs (AMD EPYC).", "r²SCAN single point with independent-particle optics (26 atoms, 75 k-points, 313 bands, k·p interpolation between the k-points): 67 s on 16 vCPUs (AMD EPYC).", "r²SCAN single point with independent-particle optics (26 atoms, 75 k-points, 1 k-point for the optics, 91 empty bands): 26 s on 16 vCPUs (AMD EPYC).", "Together these used 70 vCPU-minutes."]}}